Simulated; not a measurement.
{"formula": "Mg4CdS5", "space_group": "I-4m2", "property": "point defect", "of": {"defect": "Al on Mg's site", "site": ["Mg", "4e", 0, 0, 0.3974]}, "method": {"name": "DD-RSH-CAM supercell at one k-point, with the atoms held where r²SCAN left them after a search in PBEsol, and corrected for its size", "program": "VASP 6.6.1, with our DFT code for the band gap and the permittivities, and pydefect 0.10.1 for the correction", "known_error": "Seventeen donors' levels were 0.19 eV from measured ones on average, but the six deeper than 0.1 eV were 0.4 off and the worst 1.7."}, "notes": ["Only the nearest neighbours are listed, so longer bonds may be left out.", "The remaining notes are on the crystal's structure and ground state.", "The gap in r²SCAN is typically 20 to 30% too narrow, by our tests."], "caution": "Some of these results are doubtful; see the notes after them.", "structure": {"cell": {"a": 4.037, "c": 28.479}, "sites": [["Mg", "4e", 0, 0, 0.2009], ["Mg", "4e", 0, 0, 0.3974], ["Cd", "2a", 0, 0, 0], ["S", "2c", 0, 0.5, 0.25], ["S", "4f", 0, 0.5, 0.054], ["S", "4f", 0, 0.5, 0.6518]], "relaxed_in": "r²SCAN", "starting_structure": "a calculated one, made by putting other elements into a structure from the Materials Project or the Crystallography Open Database and relaxing it with the learned potential PET-OMat"}, "values": {"host_band_gap_eV": 4.72, "stable_charges": [1, 0, -1], "transition_levels": [{"charges": "+1/0", "above_valence_band_eV": 4.64, "below_conduction_band_eV": 0.09, "kind": "shallow donor"}, {"charges": "0/-1", "above_valence_band_eV": 4.65, "below_conduction_band_eV": 0.07}]}, "ground_state": {"method": "r²SCAN", "program": "our DFT code", "energy_above_hull_meV_per_atom": 27, "magnetic_order": "none"}, "notes_on_the_results": {"notes": ["Charges from +1 to −1 were calculated, in a supercell of 90 atoms whose images lie 12.1 Å apart. There, at one mean-value k-point, away from Γ, VASP relaxed 13 defect structures with PBEsol, and then, with r²SCAN, the best at each charge that the defect held. A relaxation stops, often at its first step in the second functional, once it is predicted to gain under 4 meV more in the first or 8 meV in the second, and that gain is counted. One that runs out of steps may have up to 50 meV left. The size correction (after Kumagai and Oba) uses a static permittivity of 6.7 to 6.8 by axis. Of two sites it is on the one that is lowest at a charge of +1, by 0.05 eV in PBEsol. Its other charges were started only there, and on another site its levels may differ.", "VASP then ran DD-RSH-CAM on three of the defect's structures and on the perfect cell, with the atoms held. Those are the states that were stable in r²SCAN or might become so, and the hybrid hasn't tested any other charge. The valence-band top is the perfect cell's highest level, moved by r²SCAN's step from its k-point to the true top, and the gap of 4.7 eV is DD-RSH-CAM's by our DFT code. DD-RSH-CAM's share of exact exchange falls from 100% at short range to 25% at long range, which is the inverse of the crystal's electronic permittivity, and is half way between at 0.4 Å.", "As the Fermi level rises through the gap, the defect's charge goes from +1 to 0, then −1. (+1/0) is shallow: no deeper state of its electron was found, and a hydrogen-like model with a calculated band mass of 0.29 free-electron masses binds it by roughly 0.088 eV. (0/−1) lies 4.65 eV above the valence-band top and 0.07 eV below the conduction-band bottom.", "Counting from the valence-band top, the study from r²SCAN's energies, in HSE06's gap of 3.7 eV, has (+1/0) shallow, about 0.088 eV from the conduction-band bottom by a hydrogen-like model.", "At a charge of +1, it has 4 S at 2.29 Å, where Mg had 4 S at 2.45 Å. At a charge of −1, it has 3 S at 2.36 Å, where Mg had 4 S at 2.45 Å (of which 1 S is now 3.60 Å away), and lies 1.2 Å off the site.", "In DD-RSH-CAM some of the charge is in a band at a charge of 0, so that state is left out.", "These further numbers aren't settled. A state at a charge of 0 isn't counted, since some of the charge is in a band. If it is counted, then by DD-RSH-CAM's own states, at +1, 0 and −1, (+1/0) lies 0.12 eV below the conduction-band bottom, and (0/−1) lies 0.04 eV below the conduction-band bottom. The energy of so spread an electron depends on the cell. At its one k-point, the perfect crystal's lowest empty level lies 0.57 eV above the conduction-band bottom, and the electron gains up to 0.34 eV by exchange with itself.", "A shallow level's depth isn't the hybrid's own, since the model takes its mass and permittivity from the study in r²SCAN. The level (0/−1) lies so near the conduction-band bottom that the charge −1 may not be stable.", "The remaining notes are on the crystal's structure and ground state.", "Another structure of this formula, one from Alexandria in space group P3m1, lies 6 meV per atom below the crystal."]}, "run_times": {"this_property": ["Our DFT code, r²SCAN DFPT permittivity and Born charges with their ground state (10 atoms, 49 k-points, further k-points of its own for the field's response): 43 s on 4 vCPUs (AMD EPYC).", "Our DFT code, RPA@r²SCAN dielectric matrix at one q-point with its ground state (10 atoms, 9 k-points, 968 empty bands, 150 eV screening cutoff): 48 s on 16 vCPUs (AMD EPYC).", "Our DFT code, DD-RSH-CAM single point (10 atoms, 25 k-points): 28 s on 16 vCPUs (AMD EPYC).", "Our DFT code, r²SCAN single point (10 atoms, 49 k-points): 7 s on 4 vCPUs (AMD EPYC).", "Our DFT code, HSE06 single point (10 atoms, 25 k-points): 17 s on 16 vCPUs (AMD EPYC).", "Our DFT code, r²SCAN single point with band energies (10 atoms, 81 k-points, bands at 4 k-points): 8 s on 4 vCPUs (AMD EPYC).", "Our DFT code, r²SCAN DFPT Γ-point phonons, permittivity and Born charges with their ground state (10 atoms, 49 k-points, further k-points of its own for the field's response): 24 s on 16 vCPUs (AMD EPYC).", "pydefect, finite-size charge corrections, 16 runs: 3 to 4 s each on 4 vCPUs (AMD EPYC), summing to 52 s.", "Its runs, timed or not, include those on the perfect crystal, and the semilocal search for the defect's structures."]}}